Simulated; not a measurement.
{"formula": "C12H12N2O4S2", "space_group": "C2/c", "property": "relaxed structure and formation energy", "method": {"name": "r²SCAN+rVV10", "program": "dft", "known_error": "On molecular and organic crystals with hydrogen in our tests, none with a Hubbard U, it put 14 formation energies 0.1 eV per atom below their measured enthalpies, and made volumes 5% too small, on average. Its competing phases and elements may have used any of our builds. Put on one zero, their energies agreed within 0.13 meV per atom in nine of ten, but about one magnetic run in fifty ended in another state."}, "notes": ["The hull is built from a list of measured and predicted phases of these elements, in the same method. Most of those were relaxed by a learned potential and then loosely by DFT, which in a few left the potential's cell as it was.", "The formation energy leaves out zero-point energy, which matters with so much hydrogen, and in our tests those of compounds rich in N–H bonds lay 0.06 to 0.19 eV per atom below their measured enthalpies.", "The cohesive energy is relative to free atoms, and not to free molecules.", "An organic compound can lie far above the hull and still keep, since its bonds change only over high barriers.", "The groups are judged by their atoms' distances, and leave out bonds to metals.", "A label such as C1 counts that element's sites, in the structure's order.", "The formation energy is relative to graphite, H₂ molecules, O₂ molecules, N₂ molecules and orthorhombic S₈.", "Our list of phases has no other structure of this formula, so none was compared.", "In a crystal of molecules, the gap in r²SCAN+rVV10 was typically 35 to 45% narrower than by G₀W₀ in our tests."], "structure": {"cell": {"a": 18.848, "b": 8.288, "c": 8.497, "beta": 97.09}, "sites": [["C", "4e", 0, 0.075, 0.25], ["C", "4e", 0, 0.4121, 0.25], ["C", "8f", 0.0392, 0.1591, 0.3724], ["C", "8f", 0.0418, 0.3275, 0.3694], ["C", "8f", 0.0884, 0.4086, 0.5002], ["C", "8f", 0.1536, 0.3324, 0.0588], ["C", "8f", 0.2234, 0.2924, 0.3066], ["H", "4e", 0, 0.5426, 0.25], ["H", "4e", 0, 0.9442, 0.25], ["H", "8f", 0.0694, 0.0958, 0.47], ["H", "8f", 0.1047, 0.4057, 0.8459], ["H", "8f", 0.1898, 0.1921, 0.3357], ["H", "8f", 0.2296, 0.2531, 0.7416], ["H", "8f", 0.2388, 0.3703, 0.4079], ["O", "8f", 0.1009, 0.3445, 0.6305], ["O", "8f", 0.183, 0.3967, 0.1931], ["N", "8f", 0.1144, 0.4426, 0.9614], ["S", "8f", 0.1607, 0.1436, 1.0028]], "relaxed_in": "r²SCAN+rVV10", "before_relaxation": {"source": "a measured one from the Crystallography Open Database", "space_group": "C2/c", "cell": {"a": 19.336, "b": 8.286, "c": 8.659, "beta": 98.44}, "sites": [["C", "4e", 0, 0.0793, 0.25], ["C", "4e", 0, 0.4158, 0.25], ["C", "8f", 0.0401, 0.1635, 0.3698], ["C", "8f", 0.0421, 0.3311, 0.3672], ["C", "8f", 0.0889, 0.4132, 0.4969], ["C", "8f", 0.1535, 0.3276, 0.0541], ["C", "8f", 0.2224, 0.2858, 0.3009], ["H", "4e", 0, 0.5304, 0.25], ["H", "4e", 0, 0.9646, 0.25], ["H", "8f", 0.0663, 0.1063, 0.4538], ["H", "8f", 0.1045, 0.4117, 0.859], ["H", "8f", 0.1945, 0.192, 0.3224], ["H", "8f", 0.2362, 0.2506, 0.7425], ["H", "8f", 0.2371, 0.3453, 0.398], ["O", "8f", 0.1017, 0.3503, 0.6253], ["O", "8f", 0.1808, 0.3904, 0.1892], ["N", "8f", 0.1144, 0.4391, 0.958], ["S", "8f", 0.1624, 0.1418, 0.9959]]}}, "values": {"formation_energy_eV_per_atom": -0.25, "energy_above_hull_meV_per_atom": 234, "cohesive_energy_eV_per_atom": 4.86, "band_gap_eV": 2.51, "gap_is_direct": true, "least_direct_gap_eV": 2.51, "density_g_per_cm3": 1.58, "volume_Å3_per_atom": 10.29, "magnetic_order": "none", "covalent_groups_of_non_metals_per_formula_unit": {"C12H12N2O4S2": 1}, "dimensions_of_bonding": 0, "is_polar": false, "nearest_neighbours_Å": {"H–N": 1.02, "C–H": 1.08, "C–O": 1.22, "C–C": 1.39, "C–S": 1.65}, "neighbours": {"C1, C2 and C3": "1 H at 1.08 Å and 2 C at 1.39 to 1.40 Å (C–C–C 120°)", "C4": "3 C (1 at 1.39, 1 at 1.40 and 1 at 1.49 Å)", "C5": "1 O at 1.22 Å, 1 N at 1.38 Å and 1 C at 1.49 Å", "C6": "1 O at 1.32 Å, 1 N at 1.38 Å (O–C–N 113°) and 1 S at 1.65 Å", "C7": "3 H at 1.09 Å and 1 O at 1.44 Å", "H1, H2, H3, H5, H6 and H7": "1 C at 1.08 to 1.09 Å", "H4": "1 N at 1.02 Å, facing 1 O at 1.89 Å (N–H···O 172°)", "O1": "1 C at 1.22 Å", "O2": "2 C at 1.32 and 1.44 Å (118° apart)", "N": "1 H at 1.02 Å and 2 C at 1.38 Å (C–N–C 129°)", "S": "1 C at 1.65 Å"}, "lowest_mixture_of_other_formulas": [{"formula": "C", "share_of_atoms": 0.359}, {"formula": "(NH4)2CO3·H2O", "space_group": "Pnma", "share_of_atoms": 0.266, "formation_energy_eV_per_atom": -0.855, "structure_is_from": "OQMD"}, {"formula": "(NH4)2S5", "space_group": "P2_1/c", "share_of_atoms": 0.176, "formation_energy_eV_per_atom": -0.3, "structure_is_from": "the Materials Project"}, {"formula": "H2O", "space_group": "R-3", "share_of_atoms": 0.141, "formation_energy_eV_per_atom": -1.067, "structure_is_from": "the Materials Project"}, {"formula": "(NH4)2SO4", "space_group": "Pna2_1", "share_of_atoms": 0.059, "formation_energy_eV_per_atom": -0.92, "structure_is_from": "the Materials Project"}], "energy_above_that_mixture_meV_per_atom": 234}, "measured": ["Measured at 100 K: a = 19.336 Å, b = 8.286 Å, c = 8.659 Å and β = 98.44° (Blewett et al., Acta Crystallographica C, 2005; COD 2015039). The relaxed volume is 4.0% smaller. In the measured cell, the relaxed fractional coordinates put every atom but H within 0.08 Å of its measured place, and every H within 0.23 Å. A measured place of H is often rough, above all where it was found with X-rays, which hardly see H and put it too near the atom that it is bonded to."], "notes_on_the_results": {"notes": ["DFT reaches this structure both by itself and after a learned potential has taken the relaxation's first steps. No distortion of lower symmetry was looked for, except any that an order of spins or orbitals brings, so the crystal may be unstable against one.", "The strongest bonds, judged by their lengths, form separate C₁₂H₁₂O₄N₂S₂ groups, and the shortest contact between those is H–O at 1.89 Å. Between atoms other than H it is O–N at 2.91 Å.", "No moments survive from a start with parallel spins.", "The band gap is direct, at Γ."]}, "run_times": {"relaxation_and_ground_state": ["The learned potential PET-MAD, first guess at the structure, which DFT may not use (64 atoms): 27 s on 4 vCPUs (AMD EPYC).", "r²SCAN+rVV10 single point, 2 runs (64 atoms, 15 k-points, spin-polarised): 11 to 15 s each on 16 vCPUs.", "r²SCAN+rVV10 relaxation, 4 runs (64 atoms): from 10 s (18 k-points, 2 steps) to 25 s (15 k-points, 14 steps) on 16 vCPUs (AMD EPYC), summing to 73 s.", "r²SCAN+rVV10 single point with band energies, 2 runs (64 atoms, 18 k-points): 7 s (bands at 5 k-points) and 19 s (bands at 58 k-points) on 16 vCPUs (AMD EPYC).", "Together these used 35 vCPU-minutes."]}}